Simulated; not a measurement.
{"formula": "Ra2GaGeN", "space_group": "P2_1/m", "property": "orbital make-up of the electronic states", "method": {"name": "r²SCAN+rVV10, with Löwdin's projections of the states", "program": "our DFT code", "known_error": "In our tests on 61 crystals, our DFT code and VASP agreed within 0.05 eV on a centre and 1 point on a share nine times in ten, but another choice of orbitals often changes a share by 10 to 60% of itself, and typically moves a centre by 0.1 eV, or by 0.3 for an early metal's d and 0.7 for a metal's p."}, "notes": ["Our DFT code projects the states on free atoms' orbitals, made orthogonal by Löwdin's method, and our own script averages over energy, so counts and shares are approximate.", "A shell's centre is the mean energy of the middle 80% of its filled states, over all its element's atoms, and its marks are the means around their 10% and 90% points. Its count includes its share of the bonds, so a formally empty shell has one too.", "What a shell has below the lowest energy that is counted, as in the 2s bands of N, O and F, is left out, so its count can be short.", "Energies are from the valence-band top, and states are counted down to −12 eV, or −17 for Ga 4s and Ge 4s. A shell may have gaps between its marks, so its centre is a mean and needn't be a level. Weight in a distant band can pull a mark far out, and the centre too.", "The shares of the highest filled and the lowest empty state are means over any states that are degenerate with them. Those within 0.3 eV can differ, since a flatter band nearby can outweigh that state.", "The rest of the states lies in shells that aren't named, such as most elements' outer s, or in no orbital, as between the atoms. Most metals' empty p shells aren't projected on, so their neighbours' counts and shares take in part of that weight.", "The empty d shell of Ra is projected on for the shares, and not for the counts.", "The d shell of Ra is wide enough to take in part of the neighbours' states, so its weight in the filled states can be too high.", "The values leave out spin–orbit coupling.", "The remaining notes are on the crystal's structure and ground state.", "Nearly all the compounds of Ra from which the hull is built are copies of like elements' compounds, so a missing competing phase is likelier than usual."], "caution": "The crystal's structure or ground state is in some doubt; see the notes after the results.", "values": {"filled_shells": {"Ga 4s": {"electrons_per_atom": 1.1, "centre_eV": -6.65, "lower_mark_eV": -13.0, "upper_mark_eV": -3.7}, "Ga 4p": {"electrons_per_atom": 1.8, "centre_eV": -3.13, "lower_mark_eV": -8.7, "upper_mark_eV": -0.7}, "Ge 4s": {"electrons_per_atom": 1.5, "centre_eV": -7.57, "lower_mark_eV": -9.1, "upper_mark_eV": -3.5}, "Ge 4p": {"electrons_per_atom": 3.5, "centre_eV": -1.36, "lower_mark_eV": -4.3, "upper_mark_eV": -0.4}, "N 2p": {"electrons_per_atom": 4.5, "centre_eV": -2.08, "lower_mark_eV": -4.1, "upper_mark_eV": -0.8}}, "shares_within_0.3_eV_of_the_valence_band_top_percent": {"Ge 4p": 53, "N 2p": 18, "Ra 6d": 14, "Ga 4p": 9, "the rest": 6}, "shares_within_0.3_eV_of_the_conduction_band_bottom_percent": {"Ra 6d": 54, "Ga 4p": 26, "N 2p": 9, "Ge 4p": 7, "the rest": 5}, "shares_of_the_highest_filled_state_percent": {"Ge 4p": 49, "N 2p": 28, "Ga 4p": 16, "Ra 6d": 3, "the rest": 4}, "shares_of_the_lowest_empty_state_percent": {"Ra 6d": 56, "Ga 4p": 28, "N 2p": 12, "Ge 4p": 1, "the rest": 4}}, "structure": {"cell": {"a": 7.432, "b": 4.248, "c": 9.569, "beta": 109.08}, "sites": [["Ra", "2e", 0.1875, 0.25, 0.3833], ["Ra", "2e", 0.2052, 0.25, 0.9602], ["Ga", "2e", 0.5402, 0.25, 0.7536], ["Ge", "2e", 0.652, 0.25, 0.2965], ["N", "2e", 0.8086, 0.25, 0.8279]], "relaxed_in": "r²SCAN+rVV10", "starting_structure": "a calculated one, made by putting other elements into a structure from the Materials Project or the Crystallography Open Database, with its cell estimated from like compounds, by learned potentials and a fit to DFT's volumes"}, "ground_state": {"method": "r²SCAN+rVV10", "program": "our DFT code", "energy_above_hull_meV_per_atom": 0, "magnetic_order": "none"}, "notes_on_the_results": {"notes": ["The remaining notes are on the crystal's structure and ground state.", "In r²SCAN+rVV10, a gap as narrow as this crystal's is often half the real one, or less."]}, "run_times": {"this_property": ["Our DFT code, r²SCAN+rVV10 single point with density of states, 2 runs (10 atoms, 112 k-points, 624-point k-mesh for the density of states): 50 to 54 s each on 16 vCPUs (Intel Xeon).", "Of these, the runs added for the analysis of the shells (methods run: r²SCAN+rVV10) used 13 vCPU-minutes.", "Of these, the runs added for the analysis of the band edges (methods run: r²SCAN+rVV10) used 14 vCPU-minutes.", "A calculation may also rest on runs that weren't added for it."]}}